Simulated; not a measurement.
{"formula": "VN3S2Cl2", "space_group": "P-1", "property": "Bader charges", "method": {"name": "r²SCAN+rVV10, with Bader's analysis of the density", "program": "our DFT code", "known_error": "In our tests on over 100 crystals, our DFT code's and VASP's mean charges of an element differed by 0.01 e in the median, and by about 0.3 e at most, in perchlorates, where our DFT code's match a calculation with all the electrons."}, "notes": ["Sites are numbered by element in the order of the structure's list, and are given only where an element's atoms differ by 0.05 e or more.", "A Bader charge is not an oxidation state: in a salt it's usually smaller, and in an alloy it also counts how the atoms share the space.", "Our own script averages the atoms' charges, and gives any maximum of the density on a bond between two like atoms of a non-metal or metalloid to those atoms."], "caution": "The crystal's structure or ground state is in some doubt; see the notes after the results.", "structure": {"cell": {"a": 5.635, "b": 6.852, "c": 7.698, "alpha": 95.36, "beta": 98.79, "gamma": 96.97}, "sites": [["V", "2i", 0.2362, 0.1533, 0.4793], ["N", "2i", 0.0113, 0.741, 0.928], ["N", "2i", 0.0663, 0.9232, 0.6441], ["N", "2i", 0.3426, 0.3051, 0.3365], ["S", "2i", 0.1845, 0.879, 0.8341], ["S", "2i", 0.26, 0.3641, 0.1457], ["Cl", "2i", 0.1826, 0.3814, 0.6927], ["Cl", "2i", 0.3788, 0.8718, 0.3272]], "relaxed_in": "r²SCAN+rVV10", "starting_structure": "a measured one from the Crystallography Open Database"}, "values": {"mean_charges_e": {"V": 1.98, "N": -1.38, "S": 1.65, "Cl": -0.57}, "charges_of_unlike_sites_e": {"N1": -1.47, "N2": -1.4, "N3": -1.27, "Cl1": -0.55, "Cl2": -0.6}, "mean_basin_volumes_Å3": {"V": 7.8, "N": 14.7, "S": 18.9, "Cl": 27.5}}, "ground_state": {"method": "r²SCAN+rVV10", "program": "our DFT code", "energy_above_hull_meV_per_atom": 322, "magnetic_order": "none"}, "notes_on_the_results": {"notes": ["The remaining notes are on the crystal's structure and ground state.", "At its size, the gap in r²SCAN+rVV10 is typically 20 to 40% too narrow, by our tests, and can be under half the real one."]}, "run_times": {"this_property": ["Our DFT code, r²SCAN+rVV10 single point with Bader charges (16 atoms, 144 k-points): 24 s on 16 vCPUs (AMD EPYC)."]}}